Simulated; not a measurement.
{"formula": "Hf3Zr2P2", "space_group": "C2/m", "property": "relaxed structure and formation energy", "method": {"name": "r²SCAN", "program": "dft", "known_error": "On compounds other than oxides and halides in our tests, it missed measured formation enthalpies by 0.06 eV per atom and volumes by 1.6% on average. Its competing phases and elements may have used any of our builds. Put on one zero, their energies agreed within 0.13 meV per atom in nine of ten, but about one magnetic run in fifty ended in another state."}, "notes": ["The values with spin–orbit coupling rest on a further run, with no atom moved. All the others leave it out.", "The hull is built from a list of measured and predicted phases of these elements, in the same method. Most of those were relaxed by a learned potential and then loosely by DFT, which in a few left the potential's cell as it was.", "In our tests the cohesive energies of 22 transition metals missed by 0.4 eV per atom on average, and a compound carries its elements' errors in proportion.", "The states at the Fermi level are averaged over about 0.1 eV.", "A label such as Hf1 counts that element's sites, in the structure's order.", "The formation energy is relative to hcp Hf, ω-Zr (lower in r²SCAN than its usual form) and black P (measured enthalpies usually start from red P or else from white P, which lies higher).", "Our list of phases has no other structure of this formula, so none was compared."], "values": {"formation_energy_eV_per_atom": -0.933, "energy_above_hull_meV_per_atom": 71, "cohesive_energy_eV_per_atom": 6.25, "band_gap_eV": 0.0, "states_at_fermi_level_per_eV_per_atom": 0.74, "unenhanced_sommerfeld_coefficient_mJ_per_K2_per_mol_of_atoms": 1.75, "density_g_per_cm3": 9.64, "volume_Å3_per_atom": 19.18, "magnetic_order": "none", "list_of_orders": [{"order": "parallel spins", "energy_meV_per_magnetic_atom": -0.9}, {"order": "no moments", "energy_meV_per_magnetic_atom": 0}], "formation_energy_with_spin_orbit_eV_per_atom": -0.934, "band_gap_with_spin_orbit_eV": 0.0, "states_at_fermi_level_with_spin_orbit_per_eV_per_atom": 0.75, "dimensions_of_bonding": 3, "is_polar": false, "nearest_neighbours_Å": {"Hf–P": 2.63, "Zr–P": 2.67}, "neighbours": {"Hf1": "4 P at 2.63 Å, 6 Zr (4 at 3.09 and 2 at 3.48 Å) and 4 Hf (2 at 3.13 and 2 at 3.59 Å)", "Hf2": "3 P (2 at 2.67 and 1 at 2.74 Å), 6 Hf (4 at 3.04 to 3.13 and 2 at 3.59 Å) and 5 Zr (2 at 3.15, 2 at 3.52 and 1 at 3.53 Å)", "Zr": "3 P (2 at 2.67 and 1 at 2.86 Å), 8 Hf at 3.09 to 3.53 Å and 4 Zr (2 at 3.29 and 2 at 3.59 Å) [1 more P at 3.44 Å]", "P": "5 Hf (2 at 2.63, 2 at 2.67 and 1 at 2.74 Å) and 3 Zr (2 at 2.67 and 1 at 2.86 Å)"}, "lowest_mixture_of_other_formulas": [{"formula": "Hf3P", "space_group": "P4_2/n", "share_of_atoms": 0.571, "formation_energy_eV_per_atom": -0.86, "structure_is_from": "the Materials Project"}, {"formula": "Zr7P4", "space_group": "C2/m", "share_of_atoms": 0.314, "formation_energy_eV_per_atom": -1.286, "structure_is_from": "the Materials Project"}, {"formula": "Zr3P", "space_group": "P4_2/n", "share_of_atoms": 0.114, "formation_energy_eV_per_atom": -0.944, "structure_is_from": "the Materials Project"}], "energy_above_that_mixture_meV_per_atom": 71}, "structure": {"cell": {"a": 10.803, "b": 3.587, "c": 7.371, "beta": 109.87}, "sites": [["Hf", "2a", 0, 0, 0], ["Hf", "4i", 0.1256, 0, 0.451], ["Zr", "4i", 0.3423, 0, 0.1838], ["P", "4i", 0.3337, 0, 0.791]], "relaxed_in": "r²SCAN", "before_relaxation": {"source": "a calculated one from the Alexandria database", "space_group": "C2/m", "cell": {"a": 11.024, "b": 3.564, "c": 7.36, "beta": 110.28}, "sites": [["Hf", "2a", 0, 0, 0], ["Hf", "4i", 0.125, 0, 0.4493], ["Zr", "4i", 0.3411, 0, 0.1836], ["P", "4i", 0.3306, 0, 0.7921]]}}, "notes_on_the_results": {"notes": ["DFT reaches this structure both by itself and after a learned potential has taken the relaxation's first steps. No distortion of lower symmetry was looked for, except any that an order of spins or orbitals brings, so the crystal may be unstable against one.", "Through its 4 P, Hf1 shares edges with 4 Hf and 2 Zr, and corners with 8 Hf (Hf–P–Hf 128 to 136°) and 8 Zr. Through its 3 P, Hf2 shares edges with 3 Hf and 1 Zr, and corners with 6 Hf (Hf–P–Hf 84 to 136°) and 7 Zr. Through its 3 P, Zr shares edges with 2 Hf and 2 Zr, and corners with 11 Hf and 2 Zr (Zr–P–Zr 85°).", "This is the lowest state found from seven collinear starts. The list's distances and energies, per magnetic atom, are from rougher runs with fewer k-points, on the structure relaxed from parallel spins. With the two compared states relaxed and with the full k-points, the lowest of them loses its moments. The atoms that count as magnetic here are 1/3 of the Hf and all of the Zr."]}, "run_times": {"relaxation_and_ground_state": ["The learned potential PET-MAD, first guess at the structure, which DFT may not use (7 atoms): 17 s on 4 vCPUs (AMD EPYC).", "r²SCAN single point, 9 runs (7 atoms): from 13 s (240 k-points, light settings) to 40 s (240 k-points, spin-polarised, light settings) on 4 vCPUs (Intel Xeon), summing to 3.3 min.", "r²SCAN single point, 9 runs: from 21 s (7 atoms, 768 k-points) to 99 s (14 atoms, 120 k-points, spin-polarised, light settings) on 16 vCPUs (Intel Xeon), summing to 7.1 min.", "r²SCAN relaxation, 2 runs (7 atoms, 288 k-points, spin-polarised): 54 s (10 steps) and 2.3 min (13 steps) on 16 vCPUs (Intel Xeon).", "r²SCAN relaxation (7 atoms, 120 k-points, 4 steps): 28 s on 4 vCPUs (Intel Xeon).", "r²SCAN single point with band energies (7 atoms, 392 k-points, bands at 451 k-points): 27 s on 16 vCPUs (Intel Xeon).", "r²SCAN single point with density of states (7 atoms, 180 k-points, 1,440-point k-mesh for the density of states): 15 s on 16 vCPUs (Intel Xeon).", "r²SCAN+SOC single point with density of states (7 atoms, 180 k-points, 1,440-point k-mesh for the density of states): 77 s on 16 vCPUs (Intel Xeon).", "Together these used 3.5 vCPU-hours."]}}